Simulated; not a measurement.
{"formula": "C15H10CsNO5", "space_group": "P2_1", "property": "band gap", "method": {"name": "HSE06, without phonons or spin–orbit coupling, but for the values that name the coupling", "program": "dft", "known_error": "In our tests on 150 semiconductors to which it gave 1 to 4 eV, HSE06 missed the measured gap by 0.3 eV on average, and was up to about 1 eV too narrow in ionic ones."}, "notes": ["Coordinates of k are in the reciprocal axes of the conventional cell."], "values": {"band_gap_eV": 3.11, "gap_type": "indirect", "valence_top_at": "zone-boundary point k = (0.5, 0, −0.5)", "conduction_bottom_at": "zone-boundary point k = (0, 0, 0.5)", "least_direct_gap_eV": 3.18, "least_direct_gap_at": "zone-boundary point k = (0, 0, 0.5)", "band_gap_with_spin_orbit_eV": 3.11}, "structure": {"cell": {"a": 9.258, "b": 6.525, "c": 11.191, "beta": 100.78}, "sites": [["Cs", "2a", 0.0858, -0.0013, 0.1208], ["C", "2a", 0.0773, 0.5075, 0.3169], ["C", "2a", 0.0812, 0.5043, 0.4429], ["C", "2a", 0.2063, 0.5053, 0.2721], ["C", "2a", 0.2156, 0.4917, 0.6554], ["C", "2a", 0.214, 0.5004, 0.5237], ["C", "2a", 0.2684, 0.3025, 0.8998], ["C", "2a", 0.3431, 0.6845, 0.928], ["C", "2a", 0.3439, 0.5039, 0.3521], ["C", "2a", 0.3469, 0.5023, 0.4795], ["C", "2a", 0.3604, 0.4815, 0.8651], ["C", "2a", 0.3873, 0.0023, 0.4829], ["C", "2a", 0.3895, 0.0048, 0.6086], ["C", "2a", 0.4828, 0.5018, 0.561], ["C", "2a", 0.4866, 0.5002, 0.6925], ["C", "2a", 0.4788, 0.506, 0.3105], ["O", "2a", 0.1027, 0.4786, 0.6965], ["O", "2a", 0.2085, 0.3273, 0.99], ["O", "2a", 0.2022, 0.7744, 0.8986], ["O", "2a", 0.2696, 0.141, 0.8382], ["O", "2a", 0.3974, 0, 0.2338], ["N", "2a", 0.3526, 0.4972, 0.7328], ["H", "2a", 0.0197, 0.0043, 0.5211], ["H", "2a", 0.0283, 0.0125, 0.7441], ["H", "2a", 0.2053, 0.5018, 0.1746], ["H", "2a", 0.2193, 0.9201, 0.8776], ["H", "2a", 0.2881, 0.0099, 0.6437], ["H", "2a", 0.2838, 0.0019, 0.4188], ["H", "2a", 0.3713, 0.6527, 0.026], ["H", "2a", 0.4261, 0.7908, 0.9058], ["H", "2a", 0.4743, 0.4364, 0.8997], ["H", "2a", 0.4782, 0.5114, 0.2136]], "relaxed_in": "r²SCAN+rVV10", "starting_structure": "a measured one from the Crystallography Open Database"}, "ground_state": {"method": "r²SCAN+rVV10", "program": "dft", "energy_above_hull_meV_per_atom": 180, "band_gap_eV": 2.25, "magnetic_order": "none"}, "notes_on_the_results": {"notes": ["Spin–orbit coupling doesn't change the gap in r²SCAN on this structure, and so is taken not to change HSE06's."]}, "run_times": {"this_property": ["HSE06 single point with band energies (64 atoms, 18 k-points, bands at 6 k-points): 76 s on 32 vCPUs (AMD EPYC).", "r²SCAN single point, 2 runs (64 atoms): 14 s (18 k-points) and 26 s (60 k-points) on 16 vCPUs (AMD EPYC).", "r²SCAN single point with band energies, 2 runs (64 atoms, 18 k-points): 25 s (bands at 17 k-points) and 33 s (bands at 45 k-points) on 16 vCPUs (AMD EPYC).", "r²SCAN+SOC single point with band energies (64 atoms, 18 k-points, with a search for the band edges over many further k-points): 3.3 min on 16 vCPUs (AMD EPYC).", "Together these used 2.0 vCPU-hours.", "Of these, the runs added for a study of the band edges with spin–orbit coupling (methods run: r²SCAN, r²SCAN+SOC) used 79 vCPU-minutes.", "A calculation may also rest on runs that weren't added for it."]}}